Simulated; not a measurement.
{"formula": "CsUTe2Cl", "space_group": "P2_1/m", "property": "orbital make-up of the electronic states", "method": {"name": "r²SCAN+rVV10, with Löwdin's projections of the states", "program": "our DFT code", "known_error": "In our tests on 61 crystals, our DFT code and VASP agreed within 0.05 eV on a centre and 1 point on a share nine times in ten, but another choice of orbitals often changes a share by 10 to 60% of itself, and typically moves a centre by 0.1 eV, or by 0.3 for an early metal's d and 0.7 for a metal's p."}, "notes": ["Our DFT code projects the states on free atoms' orbitals, made orthogonal by Löwdin's method, and our own script averages over energy, so counts and shares are approximate.", "A shell's centre is the mean energy of the middle 80% of its filled states, over all its element's atoms, and its marks are the means around their 10% and 90% points. Its count includes its share of the bonds, so a formally empty shell has one too.", "Energies are from the valence-band top, and states are counted down to −12 eV, or −17 for Cs 5p, U 6d, Te 5s, Te 5p and Cl 3p. A shell may have gaps between its marks, so its centre is a mean and needn't be a level. Weight in a distant band can pull a mark far out, and the centre too.", "In reality the 5f states of U are much changed by spin–orbit coupling and by correlation, which are left out, so their figures are only a rough guide.", "The shares of the highest filled and the lowest empty state are means over any states that are degenerate with them. Those within 0.3 eV can differ, since a flatter band nearby can outweigh that state.", "The rest of the states lies in shells that aren't named, such as most elements' outer s, or in no orbital, as between the atoms. Most metals' empty p shells aren't projected on, so their neighbours' counts and shares take in part of that weight.", "The empty d shell of Cs isn't projected on, so the other atoms' shares take in part of that weight.", "The d shell of U is wide enough to take in part of the neighbours' states, so its weight in the filled states can be too high.", "These states are calculated without spin–orbit coupling, which would split Cs 5p and Te 5p.", "The remaining notes are on the crystal's structure and ground state.", "A partly filled 5f shell has several states in r²SCAN, and a calculation can end in one that is up to 0.1 eV per atom above the lowest, with another gap and another ranking of the magnetic orders.", "The ground state's moments on uranium are the spins alone, without the orbital moments that spin–orbit coupling brings. The real moments on uranium, and their order, may be quite different, or they may vanish.", "r²SCAN+rVV10 can choose the wrong magnetic order, or give one to a crystal that really has none."], "caution": "The crystal's structure or ground state is in some doubt; see the notes after the results.", "values": {"filled_shells": {"Cs 5p": {"electrons_per_atom": 6.0, "centre_eV": -8.35, "lower_mark_eV": -8.5, "upper_mark_eV": -8.2}, "U 6d": {"electrons_per_atom": 2.3, "centre_eV": null, "lower_mark_eV": null, "upper_mark_eV": -1.1}, "U 5f": {"electrons_per_atom": 2.9, "centre_eV": -0.53, "lower_mark_eV": -1.9, "upper_mark_eV": -0.1}, "Te 5s": {"electrons_per_atom": 1.7, "centre_eV": -10.13, "lower_mark_eV": -10.6, "upper_mark_eV": -8.9}, "Te 5p": {"electrons_per_atom": 4.5, "centre_eV": -1.63, "lower_mark_eV": -2.8, "upper_mark_eV": -0.7}, "Cl 3p": {"electrons_per_atom": 5.4, "centre_eV": -3.6, "lower_mark_eV": -4.1, "upper_mark_eV": -2.7}}, "shares_within_0.3_eV_of_the_valence_band_top_percent": {"U 5f": 84, "Te 5p": 11, "Cl 3p": 2, "U 6d": 2, "the rest": 1}, "shares_within_0.3_eV_of_the_conduction_band_bottom_percent": {"U 5f": 86, "Te 5p": 9, "U 6d": 3, "Cl 3p": 1, "the rest": 1}, "shares_of_the_highest_filled_state_percent": {"U 5f": 76, "Te 5p": 18, "Cl 3p": 3, "U 6d": 2, "the rest": 1}, "shares_of_the_lowest_empty_state_percent": {"U 5f": 81, "Te 5p": 14, "U 6d": 1, "Cl 3p": 1, "the rest": 2}}, "structure": {"cell": {"a": 9.509, "b": 4.529, "c": 9.631, "beta": 108.38}, "sites": [["Cs", "2e", 0.1751, 0.25, 0.2932], ["U", "2e", 0.351, 0.25, 0.8091], ["Te", "2e", 0.5977, 0.25, 0.3752], ["Te", "2e", 0.6958, 0.25, 0.9889], ["Cl", "2e", 0.0678, 0.25, 0.6614]], "relaxed_in": "r²SCAN+rVV10", "starting_structure": "a calculated one from the Alexandria database"}, "ground_state": {"method": "r²SCAN+rVV10", "program": "our DFT code", "energy_above_hull_meV_per_atom": 76, "magnetic_order": "antiferromagnetic"}, "notes_on_the_results": {"notes": ["Part of U 6d lies far down, among the s bands, which pull its lower mark down to −10.6 eV, and can pull its centre too, which comes out at −3.38 eV, so neither is given as a value.", "The highest energy at which Cs 5p holds most of the states is −8.17 eV, and the next band begins 3.95 eV above that.", "The remaining notes are on the crystal's structure and ground state.", "The crystal's relaxation moved far from the starting structure.", "r²SCAN puts the filled 5f levels of uranium too high and the empty ones too low, so the real gap may be much wider than r²SCAN's. Spin–orbit coupling, which is left out, splits the 5f bands of uranium, and may change the band gap markedly."]}, "run_times": {"this_property": ["Our DFT code, r²SCAN+rVV10 single point with density of states (20 atoms, 63 k-points, 240-point k-mesh for the density of states, spin-polarised): 12 min on 16 vCPUs (Intel Xeon)."]}}